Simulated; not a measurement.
{"formula": "NiPdF2", "space_group": "R-3m", "property": "plasma frequency and Fermi velocity", "method": {"name": "r²SCAN+U+rVV10 (U = 2.4 eV on Ni)", "program": "The DFT code and BoltzTraP2 26.3.1", "known_error": "In our tests on 28 metals, its plasma frequencies missed the measured ones by 13% in the median and were mostly too high, most of all in the magnets Fe and FeSn, at 1.7 and 2.6 times the measured."}, "notes": ["BoltzTraP2 interpolated the bands from 4296 irreducible k-points. The sums over the Fermi surface are at 300 K, without spin–orbit coupling. The plasma frequency is Drude's, unscreened. All electrons are taken to have one mean free path λ, which isn't calculated. Correlations that make electrons heavier are left out.", "These figures depend on the U, and this method can leave a real Mott insulator metallic.", "These are the figures of the magnetic order that is given, and can change much with that order.", "The remaining notes are on the crystal's structure and ground state.", "r²SCAN+U+rVV10 can choose the wrong magnetic order, or give one to a crystal that really has none."], "caution": "Some of these results are doubtful; see the notes after them.", "structure": {"cell": {"a": 2.869, "c": 23.519}, "sites": [["Ni", "3a", 0, 0, 0], ["Pd", "3b", 0, 0, 0.5], ["F", "6c", 0, 0, 0.3793]], "relaxed_in": "r²SCAN+U+rVV10 (U = 2.4 eV on Ni)", "starting_structure": "a calculated one from the Alexandria database"}, "values": {"plasma_frequency_eV": 3.1, "rms_fermi_velocity_1e5_m_per_s": 2.33, "resistivity_times_mean_free_path_1e-16_ohm_m2": 17.5, "lowest_plasma_frequency_eV": 0.09, "highest_plasma_frequency_eV": 3.8, "resistivity_times_mean_free_path_along_best_axis_1e-16_ohm_m2": 11.7, "resistivity_times_mean_free_path_along_worst_axis_1e-16_ohm_m2": null}, "ground_state": {"method": "r²SCAN+U+rVV10", "program": "dft", "energy_above_hull_meV_per_atom": 533, "magnetic_order": "antiferromagnetic", "kind_of_order_is_decided_in_this_method": false}, "notes_on_the_results": {"notes": ["The plasma frequency is 3.80 eV in the ab plane and 0.09 along c, with a root mean square of 3.10. On their own k-mesh, these sums have 0.95 states per eV and atom at the Fermi level.", "The resistivity times λ is 11.7 × 10⁻¹⁶ Ω m² in the ab plane and 18000 along c, with a harmonic mean of 17.5. A product of over 999 isn't given as a value, since it is only rough, and the k-mesh's noise can make it far too low.", "A plasma frequency under 0.2 eV may be mostly the k-mesh's noise.", "The remaining notes are on the crystal's structure and ground state.", "The crystal's strongest bonds, judged by their lengths, formed layers before its relaxation, and now form a three-dimensional network.", "The magnetic order is undecided, since the lowest states are too close to rank with confidence.", "The crystal comes out as a metal with its U, which suits insulators: a U favours moments, and an order of charges or orbitals that would open a gap can be missed."]}, "run_times": {"this_property": ["r²SCAN+U+rVV10 single point with band energies, 14 runs (8 atoms, 2,700 k-points, spin-polarised): from 34 s (bands at 70 k-points) to 84 s (bands at 860 k-points) on 16 vCPUs (AMD EPYC), summing to 14 min.", "BoltzTraP2, band interpolation and Boltzmann transport, 4 runs (8 atoms, 12 bands): from 9 s (228 irreducible k-points) to 24 s (1,500 irreducible k-points) on 4 vCPUs (AMD EPYC), summing to 57 s.", "BoltzTraP2, band interpolation and Boltzmann transport (8 atoms, 12 bands, 4,296 irreducible k-points): 75 s on 32 vCPUs (AMD EPYC).", "Together these used 4.4 vCPU-hours."]}}